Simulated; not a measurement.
{"film": "amorphous SiO₂ of low density", "guest": "In", "charge": "+1", "method": "Plane-wave PAW DFT in our DFT code, at Γ, in fixed periodic cells with one added atom of the guest. Many starts were proposed by a learned potential, and r²SCAN found every structure here, with a cutoff of 330 eV, coarse grids and a held total spin. Energies are single points at those structures, with a free spin and the program's search for lower electronic states, in r²SCAN, r²SCAN+rVV10 and PBEsol at 570 eV, and in HSE06 and DD-PBE0 at 510 eV. (The cutoffs are smooth, and the program's warnings quote their upper ends, 10% higher.) Another method may prefer another site, spin or path than r²SCAN's. DD-PBE0 is PBE0 with 1/ε∞ of exact exchange, here 0.51. A full shell with a wide gap was tested for a magnetic state only in r²SCAN. There is no spin–orbit coupling, and no thermal or zero-point term. A cell's highest filled and lowest empty Kohn–Sham levels are given where they lie at the guest, shifted for its images, which can put them outside the gap.", "cells": "The film is modelled by 5 periodic cells, with no surface, which were chosen from 12 for a low energy and a wide gap. Each was built from chosen groups, with no dangling bond, by Wooten, Winer and Weaire's bond switching on our own rough springs, at a chosen 1.8 g/cm³, so its chemistry is assumed, and a deposited film has more defects. The learned potential PET-MAD-S 1.6 then relaxed each, with or without a brief anneal, and kept whichever of 60 or more local disturbances lowered it, and r²SCAN+rVV10 relaxed it to zero stress. This record uses 2 of them.", "check_against_measurements": "This film and charge haven't been checked. In the method's main check, which it missed, singly charged ions' barriers in SiO₂ and As₂Se₃ were about a quarter too low. Six looser comparisons were from 56% too low to 31% too high, and four disputed or doubtful measurements were missed by factors of 2 to 9.", "known_errors": "Cells' barriers scatter by a median 21% of their mean. A missed chain leaves a barrier too high, and a missed site too low. Searched twice as hard from another seed, 11 barriers under 2.8 eV moved by a mean of 7% (37% at worst). Higher ones are usually too high: 11 moved by a mean of 12% (39% at worst), mostly downwards. The RPA, at r²SCAN's structures, differed from 113 full shells' barriers by a mean of 4%, and VASP's r²SCAN from 14 barriers by 1%. In cells four times as large, 9 barriers at charge +1 moved by a mean of 1.4%, and 3 other saddles weren't found again. Real films have rarer and deeper traps, and other defects, than a few small cells do.", "film_alone": {"atoms_in_a_cell": {"Si": 36, "O": 72}, "density_g_per_cm3": 1.97, "r²SCAN_permittivity_at_Γ_as_a_median_of_three_cells": {"static": 3.31, "optical": 1.98}, "gap_at_Γ_eV": {"r²SCAN": 6.48, "r²SCAN+rVV10": 6.36, "PBEsol": 5.73, "HSE06": 7.53, "DD-PBE0": 10.99}}, "definitions": "A cell's barrier is the highest top on the lowest chain of hops found that takes the guest from its lowest site to a site at least 10 Å away, and counts from the lowest site. The search, in r²SCAN, pulled the guest from the low sites in many directions, ran elastic bands between some of them, converged the saddles that mattered, and relaxed to both sides of each. The other methods were run only at the first site and r²SCAN's one or two highest tops, so they can miss their own highest. It's that atom's own barrier, with no field and no other defect. The charge is the whole cell's, and the barrier has no correction for its images. The film's strain energy is that of its atoms as they stand, with the guest taken away, over the untouched film. Its lasting change compares the last site with the first, each emptied and relaxed. Two of the film's atoms count as bonded up to 0.33 Å over their covalent radii's sum, unless both are Si, Ge, B or P and they share two or more N, O or C neighbours. A bond is listed as broken or made only if their distance also changes by over 0.5 Å, and a metal's contacts with metals, Si or Ge aren't listed.", "this_charge's_mean_energy_over_the_stablest_at_mid-gap_eV": {"r²SCAN": 0.0, "HSE06": 0.0}, "mean_barrier_eV": {"r²SCAN": 0.33, "r²SCAN+rVV10": 0.35, "PBEsol": 0.34, "HSE06": 0.32, "DD-PBE0": 0.32}, "methods_spread_percent_of_r²SCAN's": 9, "methods_agree_on_the_cells'_order": true, "rates": {"about": "log₁₀ of the rate a second of such a move, from each method's mean barrier, with an assumed prefactor of 10¹³ a second, no field, and the film and the charge unchanged. An error of 0.2 eV is 1.5 powers of ten at 400 °C.", "100 °C": {"r²SCAN": 8.5, "r²SCAN+rVV10": 8.3, "PBEsol": 8.4, "HSE06": 8.7, "DD-PBE0": 8.7, "r²SCAN's_slowest_and_fastest_cells": [7.8, 9.2]}, "400 °C": {"r²SCAN": 10.5, "r²SCAN+rVV10": 10.4, "PBEsol": 10.5, "HSE06": 10.6, "DD-PBE0": 10.6, "r²SCAN's_slowest_and_fastest_cells": [10.1, 10.9]}}, "by_cell": {"cell 1": {"search": "161 pulls and 4 bands met 25 sites and 12 converged saddles, in 4,170 force calls, of which the last 3,609 gained little or nothing.", "barrier_eV": {"r²SCAN": 0.38, "r²SCAN+rVV10": 0.38, "PBEsol": 0.37, "HSE06": 0.39, "DD-PBE0": 0.41}, "r²SCAN": {"lowest_site": {"film's_bonds_changed": "none", "neighbours_Å": "none (the nearest is O at 2.73)", "guest's_Bader_charge_e": 0.92, "cell's_moment_μB": 0, "lowest_empty_level": {"over_the_film's_valence_edge_eV": 4.55, "share_on_the_guest": 0.72}, "film's_strain_energy_eV": 0.28, "atoms_within_3.6_Å_of_the_guest_xyz": "O 1.59 -2.16 0.48; O 1.17 -1.61 -1.96; O 1.35 0.81 -2.40; O -2.03 -1.62 1.32; Si 1.95 -2.67 -1.02; O -2.12 -2.55 -1.03; Si 1.80 -0.60 -3.06"}, "highest_top": {"distance_from_the_lowest_site_Å": 8.7, "film's_bonds_changed_since_then": "none", "neighbours_Å": "none (the nearest is O at 2.71)", "guest's_Bader_charge_e": 0.92, "cell's_moment_μB": 0, "lowest_empty_level": {"over_the_film's_valence_edge_eV": 4.26, "share_on_the_guest": 0.71}, "film's_strain_energy_eV": 0.29, "atoms_within_3.6_Å_of_the_guest_xyz": "O 1.62 -2.13 0.46; O 2.81 -0.19 -0.68; O 2.43 1.51 1.23; O 2.04 2.20 -1.24; O 0.96 -1.24 2.87; Si 3.02 1.36 -0.28; Si 3.14 -1.54 0.17; Si 1.24 -2.60 1.99"}, "hops": [{"top_eV": 0.3, "neighbours_at_the_top_Å": "none (the nearest is O at 2.80)", "next_site_eV": 0.17, "neighbours_there_Å": "none (the nearest is O at 2.72)", "guest_moves_Å": 4.5, "film's_largest_move_Å": 0.2, "lesser_sites_passed": 1}, {"top_eV": 0.26, "top_is": "a site with next to no barrier beside it", "neighbours_at_the_top_Å": "none (the nearest is O at 2.81)", "next_site_eV": 0.05, "neighbours_there_Å": "none (the nearest is O at 2.79)", "guest_moves_Å": 5.5, "film's_largest_move_Å": 0.2, "lesser_sites_passed": 1}, {"top_eV": 0.15, "neighbours_at_the_top_Å": "O 2.60", "next_site_eV": 0.06, "neighbours_there_Å": "O 2.65", "guest_moves_Å": 2.6, "film's_largest_move_Å": 0.1}, {"top_eV": 0.38, "neighbours_at_the_top_Å": "none (the nearest is O at 2.71)", "next_site_eV": 0.13, "neighbours_there_Å": "O 2.67", "guest_moves_Å": 6.4, "film's_largest_move_Å": 0.1, "lesser_sites_passed": 2}, {"top_eV": 0.35, "neighbours_at_the_top_Å": "none (the nearest is O at 2.72)", "next_site_eV": 0.2, "neighbours_there_Å": "O 2.58", "guest_moves_Å": 4.8, "film's_largest_move_Å": 0.1, "lesser_sites_passed": 1}, {"top_eV": 0.27, "neighbours_at_the_top_Å": "none (the nearest is O at 2.85)", "next_site_eV": 0.24, "neighbours_there_Å": "none (the nearest is O at 2.75)", "guest_moves_Å": 2.3, "film's_largest_move_Å": 0.1}], "film's_bonds_changed_at_the_end": "none", "lasting_change_in_the_film_eV": 0.0}}, "cell 2": {"search": "178 pulls and 8 bands met 21 sites and 18 converged saddles, in 4,840 force calls, until nothing was left to try.", "barrier_eV": {"r²SCAN": 0.28, "r²SCAN+rVV10": 0.32, "PBEsol": 0.3, "HSE06": 0.25, "DD-PBE0": 0.24}, "r²SCAN": {"lowest_site": {"film's_bonds_changed": "none", "neighbours_Å": "none (the nearest is O at 2.74)", "guest's_Bader_charge_e": 0.93, "cell's_moment_μB": 0, "lowest_empty_level": {"over_the_film's_valence_edge_eV": 4.51, "share_on_the_guest": 0.69}, "film's_strain_energy_eV": 0.26, "atoms_within_3.6_Å_of_the_guest_xyz": "O -1.00 2.51 -0.44; O -2.34 1.02 1.10; O 2.60 1.33 -0.24; O 2.17 0.95 2.23; O -0.90 -2.58 -1.89; O 1.69 -2.75 -1.21; Si -2.41 2.50 0.37; Si 3.32 0.75 1.10"}, "highest_top": {"distance_from_the_lowest_site_Å": 5.5, "film's_bonds_changed_since_then": "none", "neighbours_Å": "O 2.49", "guest's_Bader_charge_e": 0.92, "cell's_moment_μB": 0, "lowest_empty_level": {"over_the_film's_valence_edge_eV": 3.83, "share_on_the_guest": 0.8}, "film's_strain_energy_eV": 0.29, "atoms_within_3.6_Å_of_the_guest_xyz": "O 1.74 1.45 -1.05; O 2.82 -0.92 -0.91; O -0.13 3.17 -1.06; Si 2.94 0.51 -1.67"}, "hops": [{"top_eV": 0.28, "neighbours_at_the_top_Å": "O 2.49", "next_site_eV": 0.15, "neighbours_there_Å": "none (the nearest is O at 2.71)", "guest_moves_Å": 8.8, "film's_largest_move_Å": 0.3, "lesser_sites_passed": 3}, {"top_eV": 0.27, "neighbours_at_the_top_Å": "O 2.67", "next_site_eV": 0.0, "neighbours_there_Å": "none (the nearest is O at 2.74)", "guest_moves_Å": 5.3, "film's_largest_move_Å": 0.3, "lesser_sites_passed": 1}], "film's_bonds_changed_at_the_end": "none", "lasting_change_in_the_film_eV": 0.0}}}, "run_times": ["further relaxations at one charge, in r²SCAN at the searches' cutoff, in our DFT code, 2 runs (109 atoms): 1,219 to 1,732 s each on 8 vCPUs (Intel Xeon).", "a stretch of the search for hops, in r²SCAN at the searches' cutoff, in our DFT code, 3 runs (109 atoms): 256 to 7,401 s each on 16 vCPUs (AMD EPYC, Intel Xeon).", "single points in r²SCAN, with the search for lower states, in our DFT code, 5 runs (108 to 109 atoms): 297 to 386 s each on 8 vCPUs (AMD EPYC, Intel Xeon).", "single points in r²SCAN, then r²SCAN+rVV10, then PBEsol, with the search for lower states, in our DFT code, 6 runs (109 atoms): 119 to 272 s each on 8 vCPUs (Intel Xeon).", "single points in HSE06, then DD-PBE0, with the search for lower states, in our DFT code, 6 runs (109 atoms): 15 to 28 s each on one H100.", "relaxations of the film with the guest taken out, in r²SCAN at the searches' cutoff, in our DFT code, 2 runs (108 atoms): 181 to 183 s each on 4 vCPUs (Intel Xeon)."]}